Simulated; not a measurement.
{"formula": "Y2PdPtIn4", "space_group": "Amm2", "property": "Bader charges", "method": {"name": "r²SCAN, with Bader's analysis of the density", "program": "our DFT code", "known_error": "In our tests on over 100 crystals, our DFT code's and VASP's mean charges of an element differed by 0.01 e in the median, and by about 0.3 e at most, in perchlorates, where our DFT code's match a calculation with all the electrons."}, "notes": ["Sites are numbered by element in the order of the structure's list, and are given only where an element's atoms differ by 0.05 e or more.", "A Bader charge is not an oxidation state: in a salt it's usually smaller, and in an alloy it also counts how the atoms share the space.", "Our own script averages the atoms' charges, and gives any maximum of the density on a bond between two like atoms of a non-metal or metalloid to those atoms.", "Electrons between the atoms, as in an electride, count as an atom's unless the density has a maximum there.", "The values leave out spin–orbit coupling."], "structure": {"cell": {"a": 7.452, "b": 4.471, "c": 10.561}, "sites": [["Y", "2a", 0, 0, 0], ["Y", "2b", 0.5, 0, 0.1482], ["Pd", "2a", 0, 0, 0.2834], ["Pt", "2b", 0.5, 0, 0.8632], ["In", "4c", 0.1998, 0, 0.7107], ["In", "4c", 0.2984, 0, 0.4356]], "relaxed_in": "r²SCAN", "starting_structure": "a calculated one from the Open Quantum Materials Database"}, "values": {"mean_charges_e": {"Y": 1.68, "Pd": -1.28, "Pt": -1.71, "In": -0.09}, "charges_of_unlike_sites_e": {"In1": -0.13, "In2": -0.05}, "mean_basin_volumes_Å3": {"Y": 16.8, "Pd": 23.5, "Pt": 26.8, "In": 23.0}}, "ground_state": {"method": "r²SCAN", "program": "our DFT code", "energy_above_hull_meV_per_atom": 9, "magnetic_order": "none"}, "run_times": {"this_property": ["Our DFT code, r²SCAN single point with Bader charges (8 atoms, 540 k-points): 41 s on 4 vCPUs (AMD EPYC)."]}}